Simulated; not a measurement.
{"formula": "La6CuTe2", "space_group": "P-62m", "property": "Bader charges", "method": {"name": "r²SCAN+rVV10, with Bader's analysis of the density", "program": "our DFT code", "known_error": "In our tests on over 100 crystals, our DFT code's and VASP's mean charges of an element differed by 0.01 e in the median, and by about 0.3 e at most, in perchlorates, where our DFT code's match a calculation with all the electrons."}, "notes": ["A Bader charge is not an oxidation state: in a salt it's usually smaller, and in an alloy it also counts how the atoms share the space.", "Our own script averages the atoms' charges, and gives any maximum of the density on a bond between two like atoms of a non-metal or metalloid to those atoms.", "The values leave out spin–orbit coupling."], "caution": "Some of these results are doubtful; see the notes after them.", "values": {"mean_charges_e": null}, "structure": {"cell": {"a": 8.804, "c": 4.14}, "sites": [["La", "3f", 0.4254, 0, 0], ["La", "3g", 0.7567, 0, 0.5], ["Cu", "1a", 0, 0, 0], ["Te", "2d", "1/3", "2/3", 0.5]], "relaxed_in": "r²SCAN+rVV10", "starting_structure": "a calculated one from the Alexandria database"}, "ground_state": {"method": "r²SCAN+rVV10", "program": "our DFT code", "energy_above_hull_meV_per_atom": 18, "magnetic_order": "ferrimagnetic", "kind_of_order_is_decided_in_this_method": false}, "notes_on_the_results": {"notes": ["A run for this analysis departs from the ground state's: a moment differs by 0.19 μB. So one of the two isn't converged, or they are in different states. For that reason its figures, which follow, don't count as the crystal's values.", "Bader charges, in e, as each element's mean: La +0.76, Cu −1.53 and Te −1.52.", "The atoms' regions have mean volumes, in Å³, of: La 29.4, Cu 26.9 and Te 37.2.", "The remaining notes are on the crystal's structure and ground state.", "Learned potentials relaxed some other structures of this formula and put them higher, and DFT didn't calculate them, so one may still be lower.", "The magnetic order is undecided, since the lowest states are too close to rank with confidence. DFT often gives a metal weak moments that the real one lacks, so this one's may not be real.", "In its magnetic order, a distortion shifts atoms by up to 0.03 Å, which is averaged out in the structure that is given."]}, "run_times": {"this_property": ["Our DFT code, r²SCAN+rVV10 single point with Bader charges, 2 runs (9 atoms, 432 k-points, spin-polarised): 8.1 to 8.2 min each on 16 vCPUs."]}}